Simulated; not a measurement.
{"material": "CoSn₂ on 3C-SiC(001)", "family": "contacts to silicon carbide", "design": {"semiconductor": "3C-SiC", "face": "(001)", "contact": "CoSn2"}, "name": "CoSn₂ on 3C-SiC(001)", "semiconductor": "3C-SiC", "semiconductor_face": "(001)", "contact": "CoSn2", "contact_structure": "relaxed from COD 1524261", "contact_space_group": "I4/mcm", "spin": "none, so any magnetic order is left out", "terminating_element": null, "segregated_element": null, "method": "Periodic cells of alternating semiconductor and contact, each with two interfaces and its own orientation of the contact, which takes the strain. The learned potential PET-MAD chose each cell's endings and arrangement. Our DFT code then relaxed all but the semiconductor's middle in r²SCAN (PAW, 480 eV). A barrier joins r²SCAN's Fermi level to the bulk's HSE06 band edges through the electrostatic potential in that middle, with spin–orbit coupling in the valence edge. It and the interface energy are means of the cell's two interfaces. The interface energy is against the bulk semiconductor and the strained contact, whose strain energy is the learned potential's, at the chemical potentials given, which are in the middle of any range that is left free, and against the pure element for any added atoms. That with no reservoir has each cell at the potentials that favour it least, of those that the two crystals allow. A relaxation has settled once its forces are under 0.12 eV/Å and the next step promises under 0.03 eV, or once they are under 0.35 eV/Å and two steps have gained under 0.03 eV.", "check_against_measurements": {"summary": "This method failed its comparison with measurements on such contacts. Against 8 published barriers of cleanly laid or reacted contacts on bare 6H-SiC, it was 0.39 eV off (root mean square), and 0.18 eV too high on average. Seven more, on oxygen-covered 3C-SiC, were 0.71 eV too low. Over all 15, the difference between two contacts was 0.51 eV off, which is worse than the 0.41 eV of predicting none, and had the right sign in only 12 of 23 pairs that differ by 0.2 eV or more. Most compounds, and interface energies, are unchecked. The calculated gaps are 0.11 to 0.14 eV under the measured ones in Hara's thesis (Kyoto University). So these values are this method's, and aren't known to be a real contact's.", "properties": {}}, "notes": ["every interface is clean and at 0 K; the search lets the outer 3 to 4 Å of each crystal mix, which for a reactive metal can take up most or all of the contact, as that may be only 11 Å thick", "the search is short and can miss the lowest arrangement, and the barriers have no image lowering or band bending", "the k-mesh is shifted to leave out the zone's centre, so states at a band's very edge aren't sampled; a negative barrier means that the Fermi level lies in the band, and its size is rough", "VASP supplied the band edges' small steps from the k-mesh to the true extrema, and the spin–orbit shift"], "electron_barrier_eV": 0.63, "hole_barrier_eV": 1.59, "hse06_band_gap_eV": 2.22, "interface_energy_J_per_m2": 1.69, "interface_energy_with_no_reservoir_J_per_m2": 2.01, "values_are": "means over the cells", "cells_without_a_result": 0, "barrier_standard_error_eV": 0.24, "barrier_standard_error_is": "from the difference between a cell's two interfaces", "chemical_potentials_against_the_elements_eV": {"Si": -0.36, "C": -0.36, "Co": 0.03, "Sn": 0.03}, "cells": [{"contact_face": "(001)", "contact_strains_percent": [-2.4, -2.5], "area_angstrom2": 37.9, "formula": "C40Co11Si44Sn16", "electron_barrier_eV": 0.76, "hole_barrier_eV": 1.46, "interface_energy_J_per_m2": 1.62, "rough_electron_barriers_at_the_semiconductors_upper_and_lower_faces_from_the_field_in_its_middle_eV": [0.29, 1.24], "k_mesh": [4, 4, 1], "largest_force_eV_per_angstrom": 0.059, "relaxation_settled": true, "thickest_mixed_layer_angstrom": 0.0, "contact_atoms": 27, "contact_atoms_over_3.6_angstrom_from_the_semiconductors": 14, "structure_from_the_learned_potential": {"lattice_angstrom": [[6.157, 0.0, 0.0], [0.0, 6.157, 0.0], [-1.54, -1.552, 36.02]], "species": ["Co", "Co", "Sn", "Sn", "Sn", "Sn", "Co", "Co", "Co", "Si", "Si", "Si", "Si", "C", "C", "C", "C", "Si", "Si", "Si", "Si", "C", "C", "C", "C", "Si", "Si", "Si", "Si", "C", "C", "C", "C", "Si", "Si", "Si", "Si", "C", "C", "C", "C", "Si", "Si", "Si", "Si", "C", "C", "C", "C", "Si", "Si", "Si", "Si", "C", "C", "C", "C", "Si", "Si", "Si", "Si", "C", "C", "C", "C", "Si", "Si", "Si", "Si", "C", "C", "C", "C", "Si", "Si", "Si", "Si", "C", "C", "C", "C", "Si", "Si", "Si", "Si", "C", "C", "C", "C", "Si", "Si", "Si", "Si", "Co", "Co", "Sn", "Sn", "Sn", "Sn", "Co", "Co", "Sn", "Sn", "Sn", "Sn", "Co", "Co", "Sn", "Sn", "Sn", "Sn"], "cartesian_positions_angstrom": [[1.536, 3.088, -17.121], [4.611, 6.168, -17.124], [3.14, 4.584, -15.599], [6.099, 1.583, -15.593], [2.989, 1.44, -15.504], [0.086, 4.728, -15.504], [1.541, 3.088, -14.337], [4.618, 6.165, -14.242], [4.617, 3.086, -14.192], [0.136, 0.009, -12.558], [2.94, 6.162, -12.557], [3.033, 3.083, -12.538], [0.046, 3.088, -12.539], [3.064, 4.623, -11.436], [3.064, 1.543, -11.435], [0.014, 1.546, -11.436], [0.014, 4.628, -11.436], [4.618, 1.539, -10.377], [4.618, 4.629, -10.378], [1.54, 4.621, -10.343], [1.539, 1.548, -10.343], [4.617, 3.084, -9.275], [4.617, 0.005, -9.268], [1.538, 6.162, -9.252], [1.538, 3.084, -9.248], [3.083, 3.082, -8.175], [3.081, 0.004, -8.174], [6.151, 3.082, -8.175], [6.154, 0.004, -8.174], [3.08, 1.543, -7.078], [3.081, 4.621, -7.078], [6.154, 4.622, -7.079], [6.154, 1.543, -7.078], [1.539, 1.542, -5.993], [1.539, 4.619, -5.993], [4.618, 1.542, -5.99], [4.618, 4.62, -5.989], [1.539, 0.001, -4.9], [1.539, 3.08, -4.9], [4.618, 0.002, -4.898], [4.617, 3.08, -4.898], [3.079, 3.079, -3.81], [3.079, 0.0, -3.81], [6.157, 3.079, -3.81], [6.157, 0.0, -3.81], [3.079, 4.618, -2.721], [3.079, 1.539, -2.721], [6.157, 4.618, -2.721], [6.157, 1.539, -2.721], [4.618, 1.539, -1.633], [4.618, 4.618, -1.633], [1.539, 1.539, -1.633], [1.539, 4.618, -1.633], [4.618, 3.079, -0.544], [4.618, 0.0, -0.544], [1.539, 3.079, -0.544], [1.539, 0.0, -0.544], [0.0, 0.0, 0.544], [0.0, 3.079, 0.544], [3.079, 0.0, 0.544], [3.079, 3.079, 0.544], [0.0, 1.539, 1.633], [0.0, 4.618, 1.633], [3.079, 1.539, 1.633], [3.079, 4.618, 1.633], [1.539, 4.618, 2.721], [1.539, 1.539, 2.721], [4.618, 4.618, 2.721], [4.618, 1.539, 2.721], [1.539, 0.0, 3.81], [1.539, 3.079, 3.81], [4.618, 0.0, 3.81], [4.618, 3.079, 3.81], [3.079, 3.078, 4.896], [3.079, -0.004, 4.896], [6.157, 3.074, 4.896], [6.158, 0.0, 4.896], [3.079, 1.537, 5.989], [0.0, 4.616, 5.989], [3.078, 4.615, 5.998], [-0.001, 1.536, 5.998], [4.609, 1.541, 7.079], [1.53, 4.609, 7.078], [1.549, 1.53, 7.078], [4.628, 4.619, 7.078], [4.624, 3.084, 8.177], [4.611, 0.006, 8.177], [1.534, 6.144, 8.176], [1.545, 3.066, 8.176], [0.007, 2.816, 9.23], [6.152, 0.251, 9.23], [3.084, 3.328, 9.231], [3.073, 5.896, 9.231], [6.158, 1.533, 10.989], [3.078, 4.611, 10.99], [5.142, 5.619, 11.956], [1.011, 3.609, 11.957], [4.096, 2.542, 11.958], [2.065, 0.53, 11.958], [3.079, 4.617, 13.53], [6.154, 1.538, 13.531], [4.11, 0.504, 14.793], [2.041, 2.575, 14.792], [5.117, 3.579, 14.8], [1.039, 5.659, 14.801], [3.075, 4.616, 16.229], [6.156, 1.538, 16.227], [1.007, 3.602, 17.536], [5.138, 5.632, 17.539], [2.061, 0.525, 17.586], [4.091, 2.554, 17.586]]}, "structure_relaxed_in_r2scan": {"lattice_angstrom": [[6.157, 0.0, 0.0], [0.0, 6.157, 0.0], [-1.54, -1.545, 36.117]], "species": ["Co", "Co", "Sn", "Sn", "Sn", "Sn", "Co", "Co", "Co", "Si", "Si", "Si", "Si", "C", "C", "C", "C", "Si", "Si", "Si", "Si", "C", "C", "C", "C", "Si", "Si", "Si", "Si", "C", "C", "C", "C", "Si", "Si", "Si", "Si", "C", "C", "C", "C", "Si", "Si", "Si", "Si", "C", "C", "C", "C", "Si", "Si", "Si", "Si", "C", "C", "C", "C", "Si", "Si", "Si", "Si", "C", "C", "C", "C", "Si", "Si", "Si", "Si", "C", "C", "C", "C", "Si", "Si", "Si", "Si", "C", "C", "C", "C", "Si", "Si", "Si", "Si", "C", "C", "C", "C", "Si", "Si", "Si", "Si", "Co", "Co", "Sn", "Sn", "Sn", "Sn", "Co", "Co", "Sn", "Sn", "Sn", "Sn", "Co", "Co", "Sn", "Sn", "Sn", "Sn"], "cartesian_positions_angstrom": [[1.539, 3.083, -17.073], [4.617, 6.161, -17.165], [3.133, 4.6, -15.586], [6.102, 1.563, -15.586], [3.036, 1.471, -15.52], [0.042, 4.692, -15.52], [1.539, 3.081, -14.307], [4.617, 6.16, -14.235], [4.617, 3.081, -14.208], [0.196, 0.001, -12.561], [2.882, 6.158, -12.561], [3.045, 3.08, -12.526], [0.033, 3.08, -12.526], [3.062, 4.621, -11.443], [3.063, 1.539, -11.443], [0.015, 1.539, -11.443], [0.015, 4.62, -11.443], [4.618, 1.532, -10.382], [4.617, 4.627, -10.382], [1.538, 4.613, -10.34], [1.539, 1.546, -10.34], [4.618, 3.079, -9.28], [4.618, 0.001, -9.274], [1.539, 6.158, -9.256], [1.539, 3.079, -9.247], [3.086, 3.079, -8.177], [3.083, 0.001, -8.177], [6.15, 3.079, -8.176], [6.153, 0.001, -8.176], [3.082, 1.54, -7.08], [3.082, 4.618, -7.08], [6.153, 4.618, -7.08], [6.153, 1.54, -7.08], [1.539, 1.54, -5.995], [1.539, 4.618, -5.995], [4.618, 1.539, -5.99], [4.618, 4.619, -5.99], [1.539, 0.0, -4.899], [1.539, 3.079, -4.898], [4.618, 0.0, -4.895], [4.618, 3.079, -4.896], [3.079, 3.079, -3.81], [3.079, 0.0, -3.81], [6.157, 3.079, -3.81], [6.157, 0.0, -3.81], [3.079, 4.618, -2.721], [3.079, 1.539, -2.721], [6.157, 4.618, -2.721], [6.157, 1.539, -2.721], [4.618, 1.539, -1.633], [4.618, 4.618, -1.633], [1.539, 1.539, -1.633], [1.539, 4.618, -1.633], [4.618, 3.079, -0.544], [4.618, 0.0, -0.544], [1.539, 3.079, -0.544], [1.539, 0.0, -0.544], [0.0, 0.0, 0.544], [0.0, 3.079, 0.544], [3.079, 0.0, 0.544], [3.079, 3.079, 0.544], [0.0, 1.539, 1.633], [0.0, 4.618, 1.633], [3.079, 1.539, 1.633], [3.079, 4.618, 1.633], [1.539, 4.618, 2.721], [1.539, 1.539, 2.721], [4.618, 4.618, 2.721], [4.618, 1.539, 2.721], [1.539, 0.0, 3.81], [1.539, 3.079, 3.81], [4.618, 0.0, 3.81], [4.618, 3.079, 3.81], [3.078, 3.082, 4.897], [3.079, -0.004, 4.897], [6.157, 3.075, 4.898], [6.157, 0.004, 4.898], [3.078, 1.539, 5.986], [-0.0, 4.618, 5.987], [3.078, 4.618, 6.0], [-0.0, 1.539, 6.001], [4.607, 1.542, 7.083], [1.529, 4.613, 7.082], [1.55, 1.535, 7.083], [4.628, 4.621, 7.082], [4.621, 3.084, 8.177], [4.613, 0.005, 8.176], [1.535, 6.15, 8.176], [1.543, 3.072, 8.176], [0.004, 2.784, 9.214], [6.153, 0.294, 9.213], [3.082, 3.377, 9.213], [3.074, 5.858, 9.214], [6.156, 1.538, 11.009], [3.078, 4.616, 11.016], [5.145, 5.627, 11.993], [1.01, 3.606, 11.992], [4.098, 2.546, 12.007], [2.057, 0.53, 12.007], [3.077, 4.616, 13.519], [6.156, 1.538, 13.543], [4.114, 0.486, 14.847], [2.04, 2.588, 14.847], [5.117, 3.564, 14.866], [1.037, 5.668, 14.866], [3.077, 4.616, 16.242], [6.156, 1.537, 16.282], [1.025, 3.591, 17.598], [5.128, 5.64, 17.598], [2.049, 0.511, 17.642], [4.105, 2.564, 17.642]]}}, {"contact_face": "(101)", "contact_strains_percent": [-1.4, -2.4], "area_angstrom2": 75.8, "formula": "C80Co22Si88Sn40", "electron_barrier_eV": 0.49, "hole_barrier_eV": 1.73, "interface_energy_J_per_m2": 1.76, "k_mesh": [4, 2, 1], "largest_force_eV_per_angstrom": 0.077, "relaxation_settled": true, "thickest_mixed_layer_angstrom": 0.0, "contact_atoms": 62, "contact_atoms_over_3.6_angstrom_from_the_semiconductors": 45, "structure_from_the_learned_potential": {"lattice_angstrom": [[-6.157, 0.0, 0.0], [-3.079, -12.314, 0.0], [0.89, 5.821, 38.702]], "species": ["Sn", "Sn", "Sn", "Co", "Co", "Co", "Sn", "Sn", "Sn", "Co", "Sn", "Sn", "Co", "Sn", "Co", "Sn", "Si", "Si", "Si", "Si", "Si", "Si", "Si", "Si", "C", "C", "C", "C", "C", "C", "C", "C", "Si", "Si", "Si", "Si", "Si", "Si", "Si", "Si", "C", "C", "C", "C", "C", "C", "C", "C", "Si", "Si", "Si", "Si", "Si", "Si", "Si", "Si", "C", "C", "C", "C", "C", "C", "C", "C", "Si", "Si", "Si", "Si", "Si", "Si", "Si", "Si", "C", "C", "C", "C", "C", "C", "C", "C", "Si", "Si", "Si", "Si", "Si", "Si", "Si", "Si", "C", "C", "C", "C", "C", "C", "C", "C", "Si", "Si", "Si", "Si", "Si", "Si", "Si", "Si", "C", "C", "C", "C", "C", "C", "C", "C", "Si", "Si", "Si", "Si", "Si", "Si", "Si", "Si", "C", "C", "C", "C", "C", "C", "C", "C", "Si", "Si", "Si", "Si", "Si", "Si", "Si", "Si", "C", "C", "C", "C", "C", "C", "C", "C", "Si", "Si", "Si", "Si", "Si", "Si", "Si", "Si", "C", "C", "C", "C", "C", "C", "C", "C", "Si", "Si", "Si", "Si", "Si", "Si", "Si", "Si", "C", "C", "C", "C", "C", "C", "C", "C", "Si", "Si", "Si", "Si", "Si", "Si", "Si", "Si", "Co", "Co", "Sn", "Sn", "Sn", "Sn", "Co", "Co", "Sn", "Sn", "Sn", "Sn", "Sn", "Co", "Co", "Co", "Sn", "Sn", "Sn", "Sn", "Sn", "Sn", "Co", "Co", "Co", "Sn", "Sn", "Sn", "Sn", "Sn", "Sn", "Co", "Co", "Co", "Sn", "Sn", "Sn", "Sn", "Sn", "Sn", "Co", "Co", "Co", "Sn", "Sn", "Sn"], "cartesian_positions_angstrom": [[-3.045, -0.114, -16.919], [-2.884, -8.316, -16.842], [-6.05, -4.322, -16.811], [-1.012, -1.88, -16.716], [-3.929, -5.964, -16.701], [-7.157, -10.0, -16.68], [-2.965, -11.77, -16.338], [-3.026, -3.552, -16.3], [-5.851, -7.764, -16.042], [-5.724, -5.681, -14.679], [-4.972, -2.313, -14.659], [-2.09, -5.822, -14.642], [-7.401, -12.174, -14.394], [-1.732, -0.738, -14.383], [-1.294, -3.227, -14.351], [-7.64, -9.661, -14.232], [-2.939, -3.1, -12.647], [-9.033, -12.294, -12.614], [-5.864, -6.122, -12.507], [-3.413, -9.236, -12.496], [-6.31, -3.12, -12.486], [-3.438, -6.136, -12.485], [-5.83, -9.22, -12.462], [-6.414, -12.274, -12.452], [-3.068, -1.55, -11.479], [-6.133, -1.532, -11.473], [-3.09, -10.79, -11.458], [-3.103, -4.586, -11.458], [-6.15, -7.667, -11.446], [-3.116, -7.689, -11.452], [-6.156, -4.618, -11.401], [-6.128, -10.767, -11.401], [-7.708, -7.684, -10.394], [-1.53, -1.529, -10.377], [-4.608, -1.55, -10.364], [-1.557, -4.623, -10.358], [-7.703, -10.752, -10.354], [-4.618, -4.585, -10.33], [-4.601, -10.806, -10.323], [-4.628, -7.678, -10.314], [-4.614, 0.004, -9.281], [-1.542, -3.071, -9.28], [-1.552, -6.16, -9.276], [-7.703, -9.216, -9.278], [-4.615, -9.24, -9.257], [-1.533, -0.017, -9.252], [-4.617, -6.136, -9.248], [-4.617, -3.06, -9.248], [-6.167, -6.15, -8.171], [-6.162, -9.232, -8.173], [-3.08, -0.001, -8.171], [-6.163, -3.071, -8.17], [-6.148, -0.005, -8.169], [-3.076, -9.229, -8.167], [-3.074, -3.068, -8.168], [-3.078, -6.152, -8.164], [-6.16, -10.772, -7.087], [-3.075, -10.774, -7.085], [-6.161, -7.693, -7.086], [-6.163, -4.613, -7.083], [-3.076, -4.611, -7.081], [-3.079, -7.693, -7.079], [-3.078, -1.534, -7.078], [-6.156, -1.537, -7.077], [-4.617, -10.772, -5.993], [-4.619, -4.615, -5.992], [-4.62, -7.694, -5.99], [-7.695, -10.774, -5.989], [-7.697, -7.694, -5.988], [-1.54, -4.614, -5.987], [-1.539, -1.535, -5.986], [-4.617, -1.539, -5.986], [-7.696, -9.235, -4.902], [-1.539, -6.155, -4.901], [-1.54, -3.075, -4.9], [-4.618, -9.234, -4.903], [-4.619, -6.155, -4.903], [-4.618, -3.078, -4.901], [-4.618, 0.001, -4.901], [-1.539, 0.004, -4.902], [-6.157, -12.314, -3.81], [-6.157, -9.236, -3.81], [-6.157, -6.157, -3.81], [-3.079, -12.314, -3.81], [-3.079, -9.236, -3.81], [-3.079, -6.157, -3.81], [-3.079, -3.079, -3.81], [-6.157, -3.079, -3.81], [-6.157, -10.775, -2.721], [-6.157, -7.696, -2.721], [-6.157, -4.618, -2.721], [-3.079, -10.775, -2.721], [-3.079, -7.696, -2.721], [-3.079, -4.618, -2.721], [-3.079, -1.539, -2.721], [-6.157, -1.539, -2.721], [-1.539, -1.539, -1.633], [-4.618, -10.775, -1.633], [-4.618, -7.696, -1.633], [-4.618, -1.539, -1.633], [-7.696, -10.775, -1.633], [-7.696, -7.696, -1.633], [-1.539, -4.618, -1.633], [-4.618, -4.618, -1.633], [-1.539, 0.0, -0.544], [-4.618, -9.236, -0.544], [-4.618, -6.157, -0.544], [-4.618, 0.0, -0.544], [-7.696, -9.236, -0.544], [-1.539, -6.157, -0.544], [-1.539, -3.079, -0.544], [-4.618, -3.079, -0.544], [-6.157, -3.079, 0.544], [-3.079, -12.314, 0.544], [-3.079, -9.236, 0.544], [-3.079, -3.079, 0.544], [-6.157, -12.314, 0.544], [-6.157, -9.236, 0.544], [-6.157, -6.157, 0.544], [-3.079, -6.157, 0.544], [-6.157, -1.539, 1.633], [-3.079, -10.775, 1.633], [-3.079, -7.696, 1.633], [-3.079, -1.539, 1.633], [-6.157, -10.775, 1.633], [-6.157, -7.696, 1.633], [-6.157, -4.618, 1.633], [-3.079, -4.618, 1.633], [-4.618, -4.618, 2.721], [-4.618, -1.539, 2.721], [-7.696, -10.775, 2.721], [-1.539, -4.618, 2.721], [-1.539, -1.539, 2.721], [-4.618, -10.775, 2.721], [-4.618, -7.696, 2.721], [-7.696, -7.696, 2.721], [-4.618, -3.079, 3.81], [-7.696, -12.314, 3.81], [-7.696, -9.236, 3.81], [-1.539, -3.079, 3.81], [-4.618, -12.314, 3.81], [-4.618, -9.236, 3.81], [-4.618, -6.157, 3.81], [-1.539, -6.157, 3.81], [-3.075, -6.144, 4.886], [-3.078, -3.068, 4.922], [-6.159, -12.332, 4.913], [-6.158, -6.153, 4.882], [-6.159, -3.062, 4.917], [-3.079, -12.334, 4.91], [-3.075, -9.249, 4.88], [-6.158, -9.247, 4.883], [-3.065, -7.691, 5.933], [-6.152, -7.696, 5.945], [-3.075, -10.793, 5.965], [-6.161, -4.612, 5.981], [-6.162, -10.787, 5.972], [-3.074, -4.612, 6.011], [-3.088, -1.544, 6.067], [-6.166, -1.538, 6.072], [-4.596, -7.705, 6.994], [-7.694, -7.706, 7.014], [-4.615, -10.782, 7.04], [-4.64, -4.625, 7.069], [-7.701, -10.783, 7.057], [-1.515, -4.632, 7.091], [-1.557, -1.528, 7.196], [-4.625, -1.533, 7.199], [-4.579, -9.223, 8.051], [-4.61, -6.18, 8.103], [-7.7, -9.224, 8.087], [-7.657, -6.196, 8.139], [-4.658, -12.25, 8.235], [-4.656, -3.132, 8.252], [-1.538, -3.12, 8.277], [-7.697, -12.262, 8.26], [-6.126, -9.314, 9.123], [-6.098, -6.555, 9.138], [-3.068, -9.195, 9.174], [-3.075, -6.106, 9.209], [-3.099, -3.553, 9.285], [-3.11, -11.964, 9.292], [-6.174, -11.828, 9.373], [-6.176, -3.265, 9.388], [-5.855, -7.894, 10.891], [-3.105, -7.647, 10.909], [-3.805, -2.06, 11.342], [-4.404, -10.01, 11.485], [-7.341, -5.892, 11.52], [-0.752, -1.081, 11.447], [-6.074, -3.593, 11.595], [-6.07, -12.005, 11.71], [-7.488, -9.532, 11.894], [-4.299, -5.442, 11.878], [-8.253, -12.039, 13.336], [-2.039, -3.626, 13.349], [-5.213, -7.835, 13.474], [-3.124, -9.481, 13.789], [-6.247, -5.39, 13.841], [-3.182, -1.349, 13.884], [-5.184, -2.969, 14.072], [-5.159, -11.27, 14.115], [-2.116, -7.089, 14.2], [-4.16, -5.478, 15.498], [-1.066, -1.432, 15.502], [-7.194, -9.653, 15.467], [-6.191, -7.176, 15.873], [-3.128, -3.082, 15.888], [-3.119, -11.287, 15.823], [-7.24, -4.706, 16.211], [-4.162, -0.627, 16.206], [-4.138, -8.85, 16.226], [-2.091, -7.268, 17.594], [-5.172, -3.164, 17.624], [-5.179, -11.39, 17.597], [-6.21, -8.927, 17.928], [-3.129, -4.816, 17.956], [-6.206, -0.717, 17.911], [-5.179, -6.466, 18.285], [-2.115, -2.351, 18.303], [-8.258, -10.59, 18.267], [-7.231, -4.882, 19.635], [-4.166, -0.81, 19.725], [-4.164, -9.016, 19.647], [-3.127, -6.566, 20.002], [-6.195, -2.457, 20.002], [-6.199, -10.664, 19.979], [-4.121, -4.116, 20.465], [-1.022, -0.022, 20.363], [-7.254, -8.271, 20.377]]}, "structure_relaxed_in_r2scan": {"lattice_angstrom": [[-6.157, 0.0, 0.0], [-3.079, -12.314, 0.0], [0.921, 5.792, 38.772]], "species": ["Sn", "Sn", "Sn", "Co", "Co", "Co", "Sn", "Sn", "Sn", "Co", "Sn", "Sn", "Co", "Sn", "Co", "Sn", "Si", "Si", "Si", "Si", "Si", "Si", "Si", "Si", "C", "C", "C", "C", "C", "C", "C", "C", "Si", "Si", "Si", "Si", "Si", "Si", "Si", "Si", "C", "C", "C", "C", "C", "C", "C", "C", "Si", "Si", "Si", "Si", "Si", "Si", "Si", "Si", "C", "C", "C", "C", "C", "C", "C", "C", "Si", "Si", "Si", "Si", "Si", "Si", "Si", "Si", "C", "C", "C", "C", "C", "C", "C", "C", "Si", "Si", "Si", "Si", "Si", "Si", "Si", "Si", "C", "C", "C", "C", "C", "C", "C", "C", "Si", "Si", "Si", "Si", "Si", "Si", "Si", "Si", "C", "C", "C", "C", "C", "C", "C", "C", "Si", "Si", "Si", "Si", "Si", "Si", "Si", "Si", "C", "C", "C", "C", "C", "C", "C", "C", "Si", "Si", "Si", "Si", "Si", "Si", "Si", "Si", "C", "C", "C", "C", "C", "C", "C", "C", "Si", "Si", "Si", "Si", "Si", "Si", "Si", "Si", "C", "C", "C", "C", "C", "C", "C", "C", "Si", "Si", "Si", "Si", "Si", "Si", "Si", "Si", "C", "C", "C", "C", "C", "C", "C", "C", "Si", "Si", "Si", "Si", "Si", "Si", "Si", "Si", "Co", "Co", "Sn", "Sn", "Sn", "Sn", "Co", "Co", "Sn", "Sn", "Sn", "Sn", "Sn", "Co", "Co", "Co", "Sn", "Sn", "Sn", "Sn", "Sn", "Sn", "Co", "Co", "Co", "Sn", "Sn", "Sn", "Sn", "Sn", "Sn", "Co", "Co", "Co", "Sn", "Sn", "Sn", "Sn", "Sn", "Sn", "Co", "Co", "Co", "Sn", "Sn", "Sn"], "cartesian_positions_angstrom": [[-3.047, -0.096, -16.938], [-2.896, -8.305, -16.894], [-6.049, -4.275, -16.769], [-1.081, -1.843, -16.786], [-3.942, -5.979, -16.704], [-7.205, -10.012, -16.692], [-2.928, -11.837, -16.398], [-3.037, -3.555, -16.32], [-5.903, -7.774, -16.126], [-5.758, -5.745, -14.717], [-4.897, -2.37, -14.55], [-2.096, -5.828, -14.654], [-7.445, -12.193, -14.394], [-1.715, -0.78, -14.403], [-1.279, -3.243, -14.367], [-7.628, -9.672, -14.243], [-2.903, -3.102, -12.629], [-9.049, -12.312, -12.616], [-5.884, -6.126, -12.539], [-3.392, -9.239, -12.517], [-6.335, -3.134, -12.474], [-3.415, -6.138, -12.479], [-5.839, -9.214, -12.476], [-6.379, -12.267, -12.476], [-3.064, -1.54, -11.479], [-6.137, -1.541, -11.469], [-3.091, -10.799, -11.459], [-3.099, -4.587, -11.442], [-6.145, -7.668, -11.448], [-3.109, -7.696, -11.451], [-6.152, -4.629, -11.4], [-6.126, -10.769, -11.407], [-7.702, -7.687, -10.399], [-1.53, -1.521, -10.369], [-4.608, -1.556, -10.362], [-1.554, -4.632, -10.353], [-7.703, -10.751, -10.36], [-4.615, -4.586, -10.327], [-4.601, -10.812, -10.326], [-4.624, -7.682, -10.317], [-4.613, 0.002, -9.28], [-1.541, -3.072, -9.276], [-1.549, -6.166, -9.269], [-7.702, -9.219, -9.277], [-4.616, -9.244, -9.256], [-1.531, -0.015, -9.242], [-4.614, -6.14, -9.246], [-4.616, -3.063, -9.241], [-6.164, -6.153, -8.174], [-6.162, -9.235, -8.176], [-3.08, -0.002, -8.171], [-6.163, -3.071, -8.171], [-6.145, -0.005, -8.168], [-3.076, -9.231, -8.171], [-3.072, -3.07, -8.168], [-3.076, -6.155, -8.165], [-6.16, -10.774, -7.084], [-3.073, -10.774, -7.084], [-6.159, -7.695, -7.085], [-6.162, -4.614, -7.083], [-3.074, -4.612, -7.08], [-3.078, -7.695, -7.078], [-3.078, -1.536, -7.076], [-6.155, -1.539, -7.075], [-4.617, -10.773, -5.994], [-4.618, -4.616, -5.994], [-4.619, -7.695, -5.992], [-7.696, -10.774, -5.99], [-7.696, -7.695, -5.99], [-1.539, -4.615, -5.988], [-1.538, -1.535, -5.988], [-4.617, -1.54, -5.987], [-7.696, -9.235, -4.9], [-1.539, -6.156, -4.9], [-1.539, -3.076, -4.899], [-4.618, -9.235, -4.902], [-4.618, -6.156, -4.902], [-4.618, -3.079, -4.9], [-4.618, 0.0, -4.899], [-1.539, 0.004, -4.9], [-6.157, -12.314, -3.81], [-6.157, -9.236, -3.81], [-6.157, -6.157, -3.81], [-3.079, -12.314, -3.81], [-3.079, -9.236, -3.81], [-3.079, -6.157, -3.81], [-3.079, -3.079, -3.81], [-6.157, -3.079, -3.81], [-6.157, -10.775, -2.721], [-6.157, -7.696, -2.721], [-6.157, -4.618, -2.721], [-3.079, -10.775, -2.721], [-3.079, -7.696, -2.721], [-3.079, -4.618, -2.721], [-3.079, -1.539, -2.721], [-6.157, -1.539, -2.721], [-1.539, -1.539, -1.633], [-4.618, -10.775, -1.633], [-4.618, -7.696, -1.633], [-4.618, -1.539, -1.633], [-7.696, -10.775, -1.633], [-7.696, -7.696, -1.633], [-1.539, -4.618, -1.633], [-4.618, -4.618, -1.633], [-1.539, 0.0, -0.544], [-4.618, -9.236, -0.544], [-4.618, -6.157, -0.544], [-4.618, 0.0, -0.544], [-7.696, -9.236, -0.544], [-1.539, -6.157, -0.544], [-1.539, -3.079, -0.544], [-4.618, -3.079, -0.544], [-6.157, -3.079, 0.544], [-3.079, -12.314, 0.544], [-3.079, -9.236, 0.544], [-3.079, -3.079, 0.544], [-6.157, -12.314, 0.544], [-6.157, -9.236, 0.544], [-6.157, -6.157, 0.544], [-3.079, -6.157, 0.544], [-6.157, -1.539, 1.633], [-3.079, -10.775, 1.633], [-3.079, -7.696, 1.633], [-3.079, -1.539, 1.633], [-6.157, -10.775, 1.633], [-6.157, -7.696, 1.633], [-6.157, -4.618, 1.633], [-3.079, -4.618, 1.633], [-4.618, -4.618, 2.721], [-4.618, -1.539, 2.721], [-7.696, -10.775, 2.721], [-1.539, -4.618, 2.721], [-1.539, -1.539, 2.721], [-4.618, -10.775, 2.721], [-4.618, -7.696, 2.721], [-7.696, -7.696, 2.721], [-4.618, -3.079, 3.81], [-7.696, -12.314, 3.81], [-7.696, -9.236, 3.81], [-1.539, -3.079, 3.81], [-4.618, -12.314, 3.81], [-4.618, -9.236, 3.81], [-4.618, -6.157, 3.81], [-1.539, -6.157, 3.81], [-3.076, -6.141, 4.889], [-3.078, -3.066, 4.927], [-6.159, -12.325, 4.915], [-6.158, -6.153, 4.885], [-6.159, -3.059, 4.919], [-3.079, -12.329, 4.91], [-3.077, -9.242, 4.882], [-6.159, -9.242, 4.885], [-3.07, -7.682, 5.934], [-6.155, -7.694, 5.95], [-3.076, -10.786, 5.957], [-6.16, -4.614, 5.974], [-6.163, -10.776, 5.969], [-3.075, -4.611, 6.016], [-3.086, -1.538, 6.061], [-6.164, -1.532, 6.063], [-4.598, -7.7, 7.004], [-7.702, -7.7, 7.018], [-4.613, -10.773, 7.037], [-4.647, -4.62, 7.076], [-7.706, -10.778, 7.052], [-1.508, -4.627, 7.091], [-1.554, -1.514, 7.191], [-4.622, -1.523, 7.192], [-4.575, -9.216, 8.05], [-4.616, -6.179, 8.117], [-7.713, -9.222, 8.08], [-7.655, -6.191, 8.145], [-4.655, -12.235, 8.224], [-4.655, -3.123, 8.247], [-1.528, -3.11, 8.261], [-7.693, -12.249, 8.248], [-6.132, -9.32, 9.12], [-6.104, -6.573, 9.158], [-3.071, -9.154, 9.188], [-3.073, -6.106, 9.217], [-3.088, -3.523, 9.277], [-3.105, -12.016, 9.276], [-6.171, -11.817, 9.382], [-6.173, -3.235, 9.387], [-5.916, -7.908, 10.904], [-3.082, -7.634, 10.949], [-3.789, -2.074, 11.355], [-4.438, -10.016, 11.438], [-7.383, -5.85, 11.517], [-0.735, -1.086, 11.433], [-6.077, -3.592, 11.563], [-6.06, -12.046, 11.713], [-7.491, -9.606, 11.855], [-4.374, -5.485, 11.813], [-8.237, -12.078, 13.342], [-1.962, -3.573, 13.366], [-5.207, -7.842, 13.461], [-3.138, -9.502, 13.731], [-6.234, -5.389, 13.837], [-3.173, -1.369, 13.951], [-5.15, -2.995, 14.071], [-5.146, -11.287, 14.09], [-2.098, -7.114, 14.173], [-4.16, -5.509, 15.499], [-1.064, -1.447, 15.533], [-7.202, -9.674, 15.451], [-6.188, -7.205, 15.874], [-3.133, -3.106, 15.939], [-3.117, -11.306, 15.825], [-7.242, -4.735, 16.206], [-4.165, -0.645, 16.235], [-4.141, -8.867, 16.213], [-2.084, -7.287, 17.598], [-5.164, -3.185, 17.653], [-5.17, -11.395, 17.63], [-6.205, -8.946, 17.942], [-3.112, -4.838, 17.961], [-6.198, -0.726, 17.922], [-5.178, -6.471, 18.296], [-2.107, -2.358, 18.333], [-8.244, -10.608, 18.278], [-7.232, -4.89, 19.67], [-4.158, -0.813, 19.777], [-4.172, -9.024, 19.663], [-3.129, -6.56, 20.012], [-6.189, -2.461, 20.001], [-6.197, -10.67, 20.026], [-4.132, -4.111, 20.501], [-1.012, -0.02, 20.407], [-7.261, -8.296, 20.389]]}}], "notes_on_the_results": {"notes": ["the search could add or remove atoms at the chemical potentials given, as if from a reservoir, and the interface energy includes what that gained; had the two crystals been their only source, with pure elements left over, the same cells would give 2.01 J/m², or less if those elements reacted in turn"]}, "run_times": ["structure search with the learned potential PET-MAD, 2 runs (111 to 230 atoms): 369 to 671 s each on 16 vCPUs (Intel Xeon).", "r²SCAN relaxation in our DFT code, 2 runs (111 to 230 atoms): 77 to 158 s each on 16 vCPUs (AMD EPYC, Intel Xeon).", "r²SCAN single point in our DFT code (111 atoms): 259 s on 16 vCPUs (AMD EPYC).", "r²SCAN single point in our DFT code (230 atoms): 291 s on 16 vCPUs (Intel Xeon)."]}